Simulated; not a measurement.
{"material": "amorphous Zn₆₅Ga₃₅ oxide", "nominal_atomic_percent": {"Ga": 16.09, "O": 54.02, "Zn": 29.89}, "how_its_cells_were_made": "The learned potential PET-MAD-S 1.6 cooled 6 melts of about 100 atoms (starting temperature 2800 to 3100 K) at 62 to 200 K/ps, with its pressure corrected to DFT's, to 45% of their starting temperature, and then to 300 K in a few ps. VASP, in r²SCAN+rVV10 without spin, then relaxed each glass's atoms and volume at 0 K. Springs kept the hot anions from pairing. So fast a quench leaves more disorder than a real glass has, and the composition may really crystallise or unmix.", "cells": 6, "density": {"method": "The volume that VASP's r²SCAN+rVV10 gave after the learned potential's quench.", "known_error": "It was 4% from the measured density (root mean square) in 45 oxide glasses and dense films.", "g_per_cm3": 5.35}, "thermal_conductivity": {"method": "Calculated by the harmonic theory of Allen and Feldman, in r²SCAN+rVV10 without spin, by our plane-wave PAW DFT code. That relaxed each cell's atoms again at its volume, to 0.003 eV/Å, and found its force constants by perturbation theory, at 500 eV and Γ. They were interpolated to 4×4×4 wavevectors, with the long-ranged forces of the Born charges. A mode's diffusivity sums its couplings to the others by the heat flux, and we gave that sum's delta function a Gaussian's standard deviation of 0.95 to 0.99 meV, which is four spacings of the lower half of the modes. The modes have Bose–Einstein statistics, and the structure is frozen at every temperature. Anharmonicity, the long free paths of sound waves, any electrons' heat and a film's interfaces are left out.", "known_error": "It usually reads low, and it failed its check on films. For about 55 bulk oxide glasses at room temperature, it gave a median 0.8 of the measured value, and 0.65 to 1.1 for eight in ten. About a quarter of those were measured as diffusivities, which we multiplied by our own heat capacities. For 19 oxide and nitride films the median was 0.8 too, but that range was 0.5 to 1.6, and it predicted the changes between one laboratory's films no better than assuming none. In–Zn and In–Ga–Zn oxides read 0.45 to 0.75, and no oxide of Hf or Zr could be checked. Other temperatures are nearly unchecked, and the cold values can be much lower still, as Si₃N₄'s was at 100 K.", "numerical_tests": "In tests on three to fourteen oxide cells each, other k-points, a higher cutoff or HSE06 moved the value at 300 K by under 2%. Twice the atoms moved Al₂O₃'s by 2%, and SiO₂'s by −1 ± 8%. VASP's force constants, with our own sum, agreed within 3% in two cells.", "cautions": ["Some of these results are doubtful; see the notes after them."], "at_300_k_w_per_m_k": 0.781, "its_standard_error_over_the_cells": 0.03, "by_cell_at_300_k_w_per_m_k": {"1": 0.825, "2": 0.839, "3": 0.794, "4": 0.828, "5": 0.712, "6": 0.686}, "thermal_diffusivity_at_300_k_mm2_per_s": 0.295, "by_temperature_w_per_m_k": {"100 K": 0.471, "150 K": 0.6, "200 K": 0.684, "250 K": 0.741, "300 K": 0.781, "400 K": 0.828, "500 K": 0.854, "600 K": 0.87}, "notes_on_the_results": {"cautions": ["In cell 2, the Bragg reflections are near or over our limit for a glass, so there may be some crystalline order."]}}, "minimum_thermal_conductivity": {"method": "Cahill and Pohl's formula, for comparison, with the speeds of sound from Voigt's averages of VASP's r²SCAN+rVV10 elastic constants. For those a learned potential proposed how the ions follow a strain.", "known_error": "For about 75 oxides and nitrides, the value at 300 K was a median 1.0 times the measured one, and 0.7 to 1.6 for eight in ten. Such cells' Young's moduli average about a fifth under the measured ones, so the speeds are probably a tenth low.", "longitudinal_and_transverse_speeds_km_per_s": [5.17, 2.56], "at_300_k_w_per_m_k": 0.96, "at_high_temperature_w_per_m_k": 1.1}, "thermodynamics": {"method": "Our harmonic sums over the same r²SCAN+rVV10 modes of our DFT code, at constant volume.", "known_error": "They weren't checked against measurements. They leave out anharmonicity, expansion, the glass transition and the configurational entropy.", "heat_capacity_j_per_g_k": {"100 K": 0.23, "150 K": 0.326, "200 K": 0.4, "250 K": 0.454, "300 K": 0.494, "400 K": 0.544, "500 K": 0.572, "600 K": 0.589}, "vibrational_entropy_at_300_k_j_per_k_and_mole_of_atoms": 22.1, "zero_point_energy_mev_per_atom": 62.8}, "vibrations": {"method": "Our sums over the same harmonic r²SCAN+rVV10 modes and Allen–Feldman diffusivities of our DFT code, with the cells pooled. A participation ratio is 1 where all atoms share a mode's energy equally.", "known_error": "They weren't checked against measurements. In four cells of various glasses, VASP's wavenumbers agreed within about 5 cm⁻¹ (root mean square). So small a cell describes the lowest band poorly, and overstates a localised mode's participation ratio.", "columns": ["per cent of the modes", "their mean diffusivity in mm²/s", "per cent of the conductivity at 300 K", "their mean participation ratio at Γ", "per cent of the infrared intensity at Γ, by the Born charges of every cell"], "by_wavenumber_per_cm": {"0 to 50": [1.7, 0.853, 6.4, 0.2, 0.2], "50 to 100": [10.2, 0.439, 19.1, 0.33, 1.3], "100 to 150": [13.4, 0.393, 22.2, 0.36, 2.3], "150 to 200": [10.0, 0.36, 14.8, 0.4, 3.2], "200 to 250": [8.1, 0.308, 9.9, 0.41, 4.2], "250 to 300": [7.5, 0.219, 6.2, 0.37, 5.5], "300 to 350": [6.5, 0.165, 3.8, 0.3, 8.2], "350 to 400": [5.3, 0.161, 2.9, 0.22, 11.2], "400 to 450": [4.8, 0.163, 2.5, 0.18, 12.8], "450 to 500": [5.2, 0.193, 2.9, 0.19, 14.5], "500 to 550": [5.6, 0.183, 2.7, 0.2, 10.9], "550 to 600": [6.2, 0.184, 2.7, 0.2, 10.5], "600 to 650": [5.9, 0.17, 2.2, 0.18, 6.6], "650 to 700": [4.6, 0.14, 1.3, 0.14, 4.3], "700 to 750": [3.3, 0.079, 0.5, 0.08, 2.9], "750 to 800": [1.5, 0.035, 0.1, 0.04, 1.2], "800 to 850": [0.2, 0.008, 0.0, 0.02, 0.1]}}, "dielectric_response": {"method": "Perturbation theory in r²SCAN+rVV10 by our DFT code, on a shifted 2×2×2 mesh, with the ions' part from the harmonic modes at Γ. One soft mode can dominate that part in a cell, so these are medians over every cell.", "known_error": "These weren't themselves checked against measurements. In 356 oxide cells both constants were a median 2% above those of a method in VASP, whose static constant erred by about 25% against measured oxides. That one was 1.6 to 1.8 times too high for five of nine films with much La or Zr, and only 0.4 to 0.6 of the four highest measured constants, those of Nb₂O₅, SrTa₂O₆, LaLuO₃ and a bismuth borate.", "electronic_dielectric_constant": 3.92, "static_dielectric_constant": 12.2, "mean_born_charges_e": {"Ga": 2.84, "O": -2.01, "Zn": 2.09}}, "notes_on_the_results": {"remarks": ["1 of the 6 melts showed Bragg peaks at first, and ended amorphous only when cooled again, faster."]}, "run_times": ["r²SCAN+rVV10 relaxation, perturbation theory with a field and Allen–Feldman sums in our DFT code, 6 runs (98 to 100 atoms): 525 to 716 s each on 16 vCPUs (AMD EPYC)."]}